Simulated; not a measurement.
{"formula": "K2AuAs", "space_group": "Cmcm", "property": "electric field gradients and quadrupole couplings", "method": {"name": "r²SCAN+rVV10", "program": "dft", "known_error": "These runs use's own PAW data, which differ from the ground state's."}, "notes": ["The gradients are for atoms at rest. Vzz is the tensor's principal value of largest size. A coupling is the size of eQVzz/h, for the isotope's tabulated quadrupole moment Q (Stone, IAEA, INDC(NDS)-0833, 2021).", "Spin–orbit coupling is left out, which can move the gradients at and beside Au. In our tests it moved some heavy elements' by next to nothing, and Bi's in Bi₂Se₃ by over half.", "The remaining notes are on the crystal's structure and ground state.", "The gap in r²SCAN+rVV10 is typically 20 to 30% too narrow, by our tests.", "With spin–orbit coupling a gap in r²SCAN+rVV10 is usually too narrow, so it needn't be nearer the real one than the gap without."], "values": {"sites": {"K": {"Vzz_1e21_V_per_m2": -1.04, "asymmetry": 0.66, "isotope": "39K", "quadrupole_coupling_size_MHz": 1.51, "highest_NQR_line_MHz": 0.808}, "Au": {"Vzz_1e21_V_per_m2": -50.3, "asymmetry": 0.18, "Vzz_axis": "towards a neighbouring As", "isotope": "197Au", "quadrupole_coupling_size_MHz": 665, "highest_NQR_line_MHz": 334}, "As": {"Vzz_1e21_V_per_m2": -10.4, "asymmetry": 0.1, "isotope": "75As", "quadrupole_coupling_size_MHz": 77.9, "highest_NQR_line_MHz": 39.0}}}, "structure": {"cell": {"a": 9.845, "b": 7.572, "c": 6.14}, "sites": [["K", "8g", 0.172, 0.3485, 0.25], ["Au", "4a", 0, 0, 0], ["As", "4c", 0, 0.7389, 0.25]], "relaxed_in": "r²SCAN+rVV10", "starting_structure": "a calculated one, made by putting other elements into a structure from the Materials Project or the Crystallography Open Database and relaxing it with the learned potential PET-OMat"}, "ground_state": {"method": "r²SCAN+rVV10", "program": "dft", "energy_above_hull_meV_per_atom": 0, "magnetic_order": "none"}, "notes_on_the_results": {"notes": ["By Löwdin's projections in the DFT code, Au's d orbitals hold 9.75 electrons, and dxy + dx²−y² − (dxz + dyz)/2 − dz² is +0.18, with z along the axis of Vzz. These counts move charge from anions to cations, so they compare only between sites with like neighbours, and to about 0.03 electron. A positive imbalance makes Vzz more positive, but uneven p orbitals, which aren't counted, often outweigh it.", "The gradient at Au is less sure than the known error says. Those of linear gold(I) were 11 to 38% too small, and those of square-planar gold(III) up to 1.9 mm/s off, most of all where the measured one is near zero."]}, "run_times": {"this_property": ["r²SCAN+rVV10 single point with electric field gradients (8 atoms, 150 k-points): 28 s on 4 vCPUs (Intel Xeon).", "r²SCAN+rVV10 single point (8 atoms, 150 k-points): 17 s on 4 vCPUs (Intel Xeon).", "Together these used 3.0 vCPU-minutes."]}}